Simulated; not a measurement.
{"formula": "Sr4Al6O12Se", "space_group": "I-43m", "property": "Seebeck coefficient against doping and temperature", "of": {"carriers": "electrons"}, "method": {"name": "Boltzmann equation at a constant relaxation time, on r²SCAN's bands with spin–orbit coupling", "program": "The DFT code and BoltzTraP2 26.3.1", "known_error": "In our only tests with gaps over 1 eV in r²SCAN, on three oxides and TiCoSb, whose gaps reach 2.2 eV, it fell short of all 14 measured coefficients, typically by a third."}, "notes": ["BoltzTraP2 interpolated the bands from 26 k-points that symmetry leaves distinct, and misses further points near the edges by about 1 meV.", "Each mass is that of one parabolic band with as many electrons and the same conductivity or Seebeck coefficient.", "While one sign of carrier conducts, the coefficient depends on how the relaxation time changes with energy, and not on its length. The second set of values has scattering in proportion to the density of states, which in doped crystals missed measurements by more, nearly always falling short, and sometimes had the wrong sign.", "The highest power factor is sought among the dopings of 10¹⁷ to 10²¹ per cm³ that give the coefficient the carriers' own sign, and leave the Fermi level within 0.5 eV of the gap.", "Doping only moves the Fermi level in the static crystal's bands, which is crude at 10²¹ per cm³. Phonon drag and polarons are left out, and whether the crystal can be so doped or so heated isn't calculated.", "The remaining notes are on the crystal's structure and ground state.", "The gap in r²SCAN is typically 20 to 30% too narrow, by our tests."], "caution": "Some of these results are doubtful; see the notes after them.", "structure": {"cell": {"a": 9.319}, "sites": [["Sr", "8c", 0.1921, 0.1921, 0.1921], ["Al", "12d", 0.25, 0.5, 0], ["O", "24g", 0.1537, 0.1537, 0.453], ["Se", "2a", 0, 0, 0]], "relaxed_in": "r²SCAN", "starting_structure": "a calculated one from the Materials Project"}, "values": {"net_doping_per_cm3": [1e+18, 1e+19, 1e+20, 1e+21], "seebeck_coefficient_microvolt_per_K": {"300 K": [-380, -192, -58, null], "600 K": [-470, -276, -108, null], "900 K": [-524, -327, -147, null]}, "seebeck_coefficient_with_scattering_by_density_of_states_microvolt_per_K": {"300 K": [-331, -150, -36, null], "600 K": [-422, -229, -73, null], "900 K": [-474, -278, -105, null]}, "conductivity_over_relaxation_time_1e18_per_ohm_m_s": {"300 K": [0.067, 0.67, 6.3, null], "600 K": [0.065, 0.65, 6.2, null], "900 K": [0.063, 0.63, 6.1, null]}, "fermi_level_above_the_conduction_band_bottom_eV": {"300 K": [-0.05, 0.02, 0.18, null], "600 K": [-0.15, -0.02, 0.17, null], "900 K": [-0.28, -0.09, 0.15, null]}, "conductivity_mass_in_electron_masses": {"300 K": [0.42, 0.42, 0.45, null], "600 K": [0.43, 0.43, 0.45, null], "900 K": [0.45, 0.45, 0.46, null]}, "seebeck_mass_in_electron_masses": {"300 K": [0.41, 0.41, 0.42, null], "600 K": [0.42, 0.42, 0.42, null], "900 K": [0.42, 0.42, 0.43, null]}, "highest_power_factor_over_relaxation_time_1e10_W_per_m_K2_s": {"300 K": 2.7, "600 K": 7.4, "900 K": 13}, "doping_at_that_power_factor_per_cm3": {"300 K": 2e+19, "600 K": 7e+19, "900 K": 1e+20}, "seebeck_coefficient_at_that_power_factor_microvolt_per_K": {"300 K": -129, "600 K": -131, "900 K": -134}, "gap_of_these_bands_eV": 3.43}, "ground_state": {"method": "r²SCAN", "program": "dft", "energy_above_hull_meV_per_atom": 2, "magnetic_order": "none"}, "notes_on_the_results": {"notes": ["The bands have a gap of 3.43 eV, against a gap of 3.52 eV without spin–orbit coupling.", "Within 0.3 eV of their bottom, the conduction bands have minima at Γ (one valley).", "A null Seebeck coefficient at one doping is where the Fermi level would lie over 0.5 eV beyond the gap, which wasn't calculated."]}, "run_times": {"this_property": ["r²SCAN+SOC single point with band energies, 3 runs (23 atoms, 3×3×3 k-mesh): from 14 s (bands at 10 k-points) to 37 s (bands at 32 k-points) on 16 vCPUs (AMD EPYC), summing to 65 s.", "BoltzTraP2, band interpolation and Boltzmann transport (23 atoms, 8 bands, 26 irreducible k-points): 4 s on 4 vCPUs (AMD EPYC).", "BoltzTraP2, band interpolation and search for valleys (23 atoms, 8 bands, 26 irreducible k-points): 2 s on 4 vCPUs (AMD EPYC).", "Together these used 18 vCPU-minutes."]}}